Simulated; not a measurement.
{"formula": "V3Ir", "space_group": "Pm-3n", "property": "sound speeds, the Debye temperature, and rough estimates of the thermal conductivity", "method": {"name": "Christoffel's equation for sound, starting from the crystal as relaxed in PBE", "program": "dft", "run_in": "PBE", "by_quantity": ["Debye temperature, longitudinal speed of sound, transverse speed of sound: PBE, from the elastic constants"], "in_general": "The elastic constants, from strained cells in the ground state's own method, give the speeds and the Debye temperature. Cahill's model gives the conductivity of a glass, and Slack's formula a rough one for the crystal, with no scattering calculated and the anharmonicity guessed from Poisson's ratio. In our test on 51 measured crystals, with r²SCAN's elastic constants, Slack's was typically off by a factor of 2.6, either way. The ground state's own program gives the stresses. Our own scripts fit the elastic constants to them, and apply the published formulas."}, "values": {"longitudinal_sound_speed_of_a_polycrystal_in_km/s": 6.21, "shear_sound_speed_of_a_polycrystal_in_km/s": 3.43, "Debye_mean_of_the_sound_speeds_in_km/s": 3.81, "highest_sound_speed_in_any_direction_in_km/s": 6.55, "lowest_sound_speed_in_any_direction_in_km/s": 3.16, "acoustic_impedance_of_a_polycrystal_in_MRayl": 65.0, "Debye_temperature_from_the_elastic_constants_in_K": 474, "least_lattice_thermal_conductivity_at_300_K_by_Cahill's_model_in_W/(m_K)": 1.08, "lattice_thermal_conductivity_at_300_K_by_Slack's_formula_in_W/(m_K)": null}, "structure": {"cell": {"a": 4.782}, "sites": [["V", "6c", 0.25, 0, 0.5], ["Ir", "2a", 0, 0, 0]], "relaxed_in": "PBE", "starting_structure": "a measured one from the Crystallography Open Database"}, "notes_on_the_results": {"notes": ["Sound, from the elastic constants by the DFT code's PBE: in a polycrystal 6.21 km/s lengthwise and 3.43 in shear, from a bulk modulus of 239 GPa, a shear modulus of 123 GPa and a density of 10.48 g/cm³. Its acoustic impedance is 65.0 MRayl.", "The three waves' speeds in km/s are 6.55, 3.16 and 3.16 along a. Over all directions they range from 3.16 to 6.55.", "Debye temperature: 474 K, from a mean speed of 3.81 km/s, which is over the single crystal's directions and weights the slowest waves most.", "Cahill's model gives 1.08 W/(m K) at 300 K for the conductivity that its lattice would have as a glass, which is roughly the least that it could have.", "In PBE it is a metal, whose electrons carry and scatter heat, so Slack's estimate is left out."]}, "run_times": {"this_calculation": ["PBE relaxation in a fixed cell for the elastic constants, 2 runs (8 atoms, 14×14×14 k-mesh): 28 s (4 steps) and 53 s (3 steps) on 16 vCPUs."]}}